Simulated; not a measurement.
{"formula": "SrCuCo2F8", "space_group": "Cmmm", "property": "band gap and magnetic moments under pressure", "method": {"name": "r²SCAN+U (U = 2.3 eV on Co), from cells of slightly less and more volume with the shape and atoms relaxed, at 0 K", "program": "dft", "known_error": "In our tests of r²SCAN on nine mostly stiff crystals without moments, the gap's dE/d ln V was on average 1.0 eV from the measured one and its dE/dP 7 meV per GPa, though a soft crystal's error per GPa can be many times that, and those tests say nothing of a magnet's slopes."}, "notes": ["The remaining notes are on the crystal's structure and ground state.", "r²SCAN+U can choose the wrong magnetic order, or give one to a crystal that really has none."], "caution": "Some of these results are doubtful; see the notes after them.", "values": {"gap_slope_with_pressure_meV_per_GPa": -36.9, "gap_slope_with_log_volume_eV": 2.97, "least_direct_gap_slope_with_log_volume_eV": 2.97, "log_moment_slope_with_log_volume": 0.06, "hydrostatic_bulk_modulus_GPa": 80.5}, "structure": {"cell": {"a": 6.787, "b": 7.207, "c": 6.594}, "sites": [["Sr", "2a", 0, 0, 0], ["Cu", "2d", 0, 0, 0.5], ["Co", "4l", 0, 0.5, 0.2661], ["F", "4i", 0, 0.3318, 0], ["F", "4j", 0, 0.316, 0.5], ["F", "8o", 0.2013, 0, 0.291]], "relaxed_in": "r²SCAN+U (U = 2.3 eV on Co)", "starting_structure": "a calculated one from the Alexandria database"}, "ground_state": {"method": "r²SCAN+U", "program": "dft", "energy_above_hull_meV_per_atom": 89, "band_gap_eV": 1.25, "magnetic_order": "antiferromagnetic"}, "notes_on_the_results": {"notes": ["With 2% less and more volume (steps of 0.02 in ln V), and the shape and atoms relaxed, in the same magnetic order, the pressure changes by +1.71 and −1.51 GPa, which is a bulk modulus of 80.5 GPa. Each 1% of volume changes a by 0.34%, b by 0.51% and c by 0.15%.", "The r²SCAN+U gap changes by −59 meV when squeezed and by +60 meV when stretched, so dE/d ln V is 2.97 eV and dE/dP is −36.9 meV per GPa.", "The gap stays direct, so the least direct gap has nearly the same slope.", "The integral of the spin density's size, which is 0.57 μB per atom, changes by −0.13% when squeezed and by +0.13% when stretched, so d ln m/d ln V is 0.06.", "Its elastic constants didn't settle whether the structure is mechanically stable, and these results are for it with its symmetry kept.", "The remaining notes are on the crystal's structure and ground state.", "The crystal has moments on Cu, which has no U, and in our tests on such compounds the gap in r²SCAN+U was typically a third of HSE06's."]}, "run_times": {"this_property": ["r²SCAN+U relaxation in a fixed cell, 6 runs (24 atoms, 135 k-points, spin-polarised): from 25 s (2 steps) to 40 s (4 steps) on 16 vCPUs (AMD EPYC), summing to 3.1 min.", "r²SCAN+U single point with band energies, 3 runs (24 atoms, 135 k-points, bands at 39 k-points, spin-polarised): 24 to 26 s each on 16 vCPUs (AMD EPYC), summing to 74 s.", "Together these used 70 vCPU-minutes."]}}